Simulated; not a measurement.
{"formula": "MnCu3", "space_group": "I4/mmm", "property": "magnetocrystalline anisotropy and orbital moments", "method": {"name": "r²SCAN with spin–orbit coupling, in the projected form, by second variation, summed by tetrahedra", "program": "dft", "known_error": "On 20 ferromagnetic metals in our tests, given their measured structures and orders, it had the measured easy direction for 16 and the anisotropy constant within a factor of two for 10, but another order can reverse its sign. r²SCAN has no unique form for spins that can tilt. On 60 random magnets with small cells, in the DFT code but with smearing, older PAW data and coarser k-meshes, the spin–orbit part in its multicollinear form, which we trust less, differed from the projected form's by a median of 21%, and had the other sign for 6. In the projected form, second variation came within 10% of self-consistent runs for 56 of the 58 of those that had both."}, "notes": ["The anisotropy is for 0 K, and includes the dipolar energy. We haven't tested the orbital moments against measurements.", "An element's sites are numbered as they come in the structure.", "The remaining notes are on the crystal's structure and ground state.", "r²SCAN can give a metal moments that are too large, or that the real one lacks, and can choose the wrong order."], "structure": {"cell": {"a": 3.641, "c": 7.394}, "sites": [["Mn", "2a", 0, 0, 0], ["Cu", "2b", 0, 0, 0.5], ["Cu", "4d", 0, 0.5, 0.25]], "relaxed_in": "r²SCAN", "starting_structure": "a calculated one from the Alexandria database"}, "values": {"anisotropy_constant_MJ_per_m3": -0.31, "anisotropy_energy_meV_per_magnetic_atom": -0.096, "easy_plane_at_right_angles_to": "c", "direction_is_clear_of_the_k_point_error": true, "field_that_turns_it_out_of_the_plane_T": 0.81, "spin_magnetisation_T": 0.97, "orbital_moments_μB": {"spins along c": {"Mn": 0.011, "Cu1": 0.006, "Cu2": 0.007}, "spins along a": {"Mn": 0.012, "Cu1": 0.006, "Cu2": 0.006}}}, "ground_state": {"method": "r²SCAN", "program": "dft", "energy_above_hull_meV_per_atom": 12, "magnetic_order": "ferromagnetic"}, "notes_on_the_results": {"notes": ["Spin–orbit coupling is added to the collinear state by second variation. In r²SCAN the spin moments within atomic spheres are Mn 3.87, Cu1 0.07, Cu2 0.07 μB.", "The spins lie in the plane at right angles to c. Along c they cost 0.096 meV per magnetic atom more, so K = −0.315 MJ/m³, to within about 0.003 from the k-points and how they are summed.", "In meV per magnetic atom, the energy along a less that along c is made of −0.082 from spin–orbit coupling in second variation with smearing, +0.000 from removing the smearing and −0.014 from the dipolar fields between the atoms (without a sample's shape). Half the change in each element's spin–orbit energy is Mn −0.024, Cu −0.056. That splits what two elements cause together equally between them, and would add up to the first part if second order were exact.", "Orbital moments are means over a site's atoms, projected on orthogonalised (Löwdin) atomic orbitals, in second variation, and positive where parallel to the atom's spin.", "As a magnet it has no easy axis, and so no magnetic hardness.", "The dipolar part is summed over the spin density of the run without spin–orbit coupling. It leaves out each atom's field on itself, taking an atom to be all the points that lie nearest to it. With touching spheres as the atoms, it would be −0.012 meV per magnetic atom, in place of −0.014.", "In its projected form, r²SCAN sees the spin density only along the direction that is being tested, so a tilt of the spins away from that direction has no exchange field.", "The finest k-mesh has 6,912 points. The directions' energies are summed on it by tetrahedra, which have no smearing but converge more slowly with the k-mesh. The density, the spin and orbital moments and the elements' shares have a Gaussian smearing of 0.1 eV. The PAW data and the cutoff, of 528 eV, are the defaults of the DFT code."]}, "run_times": {"this_property": ["r²SCAN single point (4 atoms, 864 k-points, spin-polarised): 13 s on 4 vCPUs (Intel Xeon).", "NumPy and SciPy, dipolar sum over the spin density: 2 s on 4 vCPUs (Intel Xeon).", "r²SCAN single point with force-theorem magnetic anisotropy, continued from the converged state (4 atoms, 864 k-points, 6,912-point k-mesh for the non-self-consistent bands, spin-polarised): 77 s on 4 vCPUs (Intel Xeon).", "Together these used 6.1 vCPU-minutes."]}}